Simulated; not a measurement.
{"fragment": "CH3F", "formula": "CH3F", "face": "NbSi₂(10-12)", "about": "Part of a network of reactions for the thermal atomic layer deposition of NbSi2 on itself. The slab was cut from the crystal at rev-vdW-DF2's lattice (a = 4.810, c = 6.607 Å), and is 7.6 Å thick, with its lowest 52% of atoms held and Si outermost. In rev-vdW-DF2 it had the lowest surface energy, by only 1 to 3%, of 24 endings of 6 low-index faces that aren't polar, each in its smallest cell, at chemical potentials midway between those of the film's equilibria with its two neighbouring solids. In rev-vdW-DF2's tests of this slab with Cl, CO and an adatom, a finer k-mesh than the energies' moved an energy of adsorption by up to 0.006 eV (0.5%), a wider cell (where the site was the same) by 0.01 eV (1.0%), and more held layers by 0.03 eV (2.5%), where the percentages are of those energies' mean size.", "method": "Plane-wave PAW DFT. rev-vdW-DF2 made the structures and vibrations, from starts that learned potentials proposed, and r²SCAN+rVV10, optB88-vdW and RPBE are single points on those structures. optB88-vdW is close kin to rev-vdW-DF2, so their agreement shows little, and RPBE has no dispersion, so it binds large fragments too weakly. A star marks what is adsorbed. Each fragment is alone in its cell on a clean face, where a film that grows is crowded and rough. Energies are electronic, with no zero-point energy unless they say so. The slab is Nb27Si60, with its lowest 45 atoms held, in a cell of 1.53 nm² by 25 Å, with a dipole correction. Its k-mesh is 2×2 shifted for structures and 3×3 shifted for energies, which are extrapolated from a Gaussian smearing of 0.2 eV. Each energy had a search for lower electronic states. rev-vdW-DF2's also tested for a magnet, and the other methods have spin only where it found one. Free molecules and solids were relaxed in rev-vdW-DF2 too, in cells and meshes of their own, and each method has one cutoff for them and the slab. Atoms count as bonded within 1.22 times the sum of their covalent radii plus 0.1 Å, and hollows of different stacking aren't told apart. Wavenumbers are with the slab held still, so by the reduced mass the stretch of a bond to one of its atoms is too low, by up to about half where that atom is much the lighter.", "search": "The learned potential PET-MAD relaxed 40 starts, which were made by docking it at random sites. It then tried 16 changes to the lowest. Another learned potential relaxed 96 more starts. DFT relaxed 5 of the proposed structures.", "known_errors": ["Against 9 binding energies of H, O and small molecules on Ru, Rh and Ir, derived from measurements, the mean absolute error was 0.33 eV (29% of the mean size) in rev-vdW-DF2, 0.49 (43%) in r²SCAN+rVV10, 0.33 (29%) in optB88-vdW and 0.29 (25%) in RPBE. In rev-vdW-DF2, all of them were too strong. RPBE's error is mostly that of NH₃ and two alkanes, which it binds too weakly or not at all. In rev-vdW-DF2, 7 differences between them of over 0.2 eV (0.61 on average) were 25% off, and 100% had the right sign. So rev-vdW-DF2 missed our pass mark (0.2 eV and 25%, with differences under 50% off and 85% right in sign). Trends between faces are barely tested. No measured case had a halogen, a precursor or a large ligand, or was on Mo or a compound.", "A random 75 early fragments were searched again, about three times as hard and from another seed. In rev-vdW-DF2 that found a state over 0.1 eV lower (3% of a mean formation energy) in 6 of them, by at most 0.8 eV. The larger ones among them had had about 50 to 65 starts on PET-MAD, where later ones have 112."], "adsorption_energy_eV": {"reaction": "CH3F(g) → CH3F*", "rev-vdW-DF2": -0.22, "r²SCAN+rVV10": -0.29, "optB88-vdW": -0.26, "RPBE": 0.16, "range": "0.45 eV, 194% of their mean size (0.07 eV without RPBE)", "signs": "differ, but only by RPBE's"}, "formation_energy_eV": {"reaction": "CH4(g) + HF(g) → CH3F* + H2(g)", "rev-vdW-DF2": 0.89, "r²SCAN+rVV10": 0.91, "optB88-vdW": 0.81, "RPBE": 1.37, "range": "0.56 eV, 56% of their mean size (0.10 eV without RPBE)", "signs": "agree"}, "desorption": {"about": "Whole, by detailed balance with an ideal gas, assuming that every collision sticks with no barrier, on 15 sites a nm². It may react sooner. The adsorbate's atoms vibrate harmonically on a rigid slab, with imaginary modes and those under 50 cm⁻¹ raised to that, which understates the entropy of what is loosely bound.", "°C": [200, 300, 400], "rev-vdW-DF2_zero_point_change_on_adsorbing_eV": 0.03, "free_energy_of_adsorption_at_10_Pa_eV": {"rev-vdW-DF2": [0.83, 1.03, 1.23], "r²SCAN+rVV10": [0.75, 0.96, 1.16], "optB88-vdW": [0.79, 0.99, 1.19]}, "log10_rate_constant_per_s": {"rev-vdW-DF2": [12.9, 13.2, 13.3], "r²SCAN+rVV10": [12.2, 12.5, 12.7], "optB88-vdW": [12.5, 12.8, 12.9], "range": [0.7, 0.7, 0.6]}, "unbound_at_this_structure_or_too_weakly_bound_for_a_rate_in": ["RPBE"]}, "in_rev-vdW-DF2": {"bonded": "F to 1 Nb", "bonds_to_the_slab_Å": {"F5–Nb(s)": [2.66]}, "own_bonds_Å": {"C1–H2": 1.1, "C1–H3": 1.1, "C1–H4": 1.1, "C1–F5": 1.42}, "bader_charge_e": -0.06, "bader_charges_e": {"C1": 0.49, "H2": 0.04, "H3": 0.04, "H4": 0.04, "F5": -0.68}, "work_function_eV": {"clean": 4.98, "with_it": 4.55}, "d_band_centre_of_the_bonded_atoms_when_clean_eV": 0.64, "largest_move_of_a_slab_atom_Å": 0.07, "wavenumbers_cm-1": "54 68 79 87 110 154 925 1137 1141 1407 1425 1432 2950 3043 3062", "poses_and_their_eV_above_it_on_the_structures_mesh": [["F to 1 Nb", 0.0], ["no bond to the slab", 0.02], ["F to 1 Nb", 0.02]], "structure_Å": "C1 0.00 0.00 2.78; H2 0.40 0.03 3.80; H3 -0.18 1.01 2.39; H4 -0.91 -0.62 2.71; F5 1.00 -0.61 1.96; Nb(s) 0.95 -0.88 -0.68"}, "run_times": ["a search for a fragment's poses with the learned potential PET-MAD (92 atoms): 291 s on 16 vCPUs (Intel Xeon).", "relaxations with a learned potential, and not DFT (92 atoms): 13 s on one shared H100.", "rev-vdW-DF2 relaxation of a slab, 6 runs (87 to 92 atoms): 33 to 381 s each on 16 vCPUs (AMD EPYC, Intel Xeon).", "rev-vdW-DF2 single point on a slab, with a search for lower electronic states, 4 runs (87 to 92 atoms): 16 to 243 s each on 16 vCPUs (AMD EPYC).", "r²SCAN+rVV10 single point on a slab, with a search for lower electronic states, 2 runs (87 to 92 atoms): 89 to 148 s each on 16 vCPUs (AMD EPYC).", "optB88-vdW single point on a slab, with a search for lower electronic states, 2 runs (87 to 92 atoms): 46 to 48 s each on 16 vCPUs (AMD EPYC).", "RPBE single point on a slab, with a search for lower electronic states, 2 runs (87 to 92 atoms): 24 to 49 s each on 16 vCPUs (AMD EPYC).", "rev-vdW-DF2 force constants of an adsorbate by finite differences in the DFT code (92 atoms): 1,532 s on 16 vCPUs (Intel Xeon)."]}